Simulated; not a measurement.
{"formula": "La4Mg3Ni", "space_group": "P4/mmm", "property": "relaxed structure and formation energy", "method": {"name": "r²SCAN", "program": "dft", "known_error": "On alloys and other crystals with few anions or none in our tests, it missed measured formation enthalpies by 0.05 eV per atom and volumes by 1.5% on average. Its competing phases and elements may have used any of our builds. Put on one zero, their energies agreed within 0.13 meV per atom in nine of ten, but about one magnetic run in fifty ended in another state."}, "notes": ["A learned potential took the relaxation's first steps, and DFT finished it. No distortion of lower symmetry was looked for, except any that an order of spins or orbitals brings, so the crystal may be unstable against one.", "The hull is built from a list of measured and predicted phases of these elements, in the same method. Most of those were relaxed by a learned potential and then loosely by DFT, which in a few left the potential's cell as it was.", "In our tests the cohesive energies of 22 transition metals missed by 0.4 eV per atom on average, and a compound carries its elements' errors in proportion.", "The states at the Fermi level are averaged over about 0.1 eV.", "A label such as La1 counts that element's sites, in the structure's order.", "The formation energy is relative to double hcp La, hcp Mg and ferromagnetic fcc Ni.", "Our list of phases has no other structure of this formula, so none was compared."], "caution": "Some of these results are doubtful; see the notes after them.", "structure": {"cell": {"a": 3.767, "c": 16.3}, "sites": [["La", "2g", 0, 0, 0.1311], ["La", "2g", 0, 0, 0.4021], ["Mg", "1c", 0.5, 0.5, 0], ["Mg", "2h", 0.5, 0.5, 0.263], ["Ni", "1d", 0.5, 0.5, 0.5]], "relaxed_in": "r²SCAN", "before_relaxation": {"source": "a calculated one from the Alexandria database", "space_group": "P4/mmm", "cell": {"a": 3.788, "c": 16.022}, "sites": [["La", "2g", 0, 0, 0.1306], ["La", "2g", 0, 0, 0.3994], ["Mg", "1c", 0.5, 0.5, 0], ["Mg", "2h", 0.5, 0.5, 0.2618], ["Ni", "1d", 0.5, 0.5, 0.5]]}}, "values": {"formation_energy_eV_per_atom": -0.12, "energy_above_hull_meV_per_atom": 54, "cohesive_energy_eV_per_atom": 3.31, "band_gap_eV": 0.0, "states_at_fermi_level_per_eV_per_atom": 0.77, "unenhanced_sommerfeld_coefficient_mJ_per_K2_per_mol_of_atoms": 1.82, "density_g_per_cm3": 4.93, "volume_Å3_per_atom": 28.92, "magnetic_order": "antiferromagnetic", "kind_of_order_is_decided_in_this_method": false, "net_moment_μB_per_formula_unit": 0.0, "dimensions_of_bonding": 3, "is_polar": false, "nearest_neighbours_Å": {"La–Ni": 3.1, "La–Mg": 3.42}, "neighbours": {"La1": "8 Mg at 3.42 Å and 4 La at 3.77 Å", "La2": "4 Ni at 3.10 Å, 5 La (1 at 3.19 and 4 at 3.77 Å) and 4 Mg at 3.50 Å", "Mg1": "8 La at 3.42 Å", "Mg2": "8 La (4 at 3.42 and 4 at 3.50 Å)", "Ni": "8 La at 3.10 Å [cube]"}, "shortest_distances_of_other_pairs_Å": {"Mg–Mg": 3.77, "Ni–Ni": 3.77, "Mg–Ni": 3.86}, "lowest_mixture_of_other_formulas": [{"formula": "LaMg2", "space_group": "Fd-3m", "share_of_atoms": 0.49, "formation_energy_eV_per_atom": -0.15, "structure_is_from": "the Materials Project"}, {"formula": "La23Mg4Ni7", "space_group": "P6_3mc", "share_of_atoms": 0.327, "formation_energy_eV_per_atom": -0.182, "structure_is_from": "the Materials Project"}, {"formula": "La12MgNi6", "space_group": "Im-3", "share_of_atoms": 0.183, "formation_energy_eV_per_atom": -0.224, "structure_is_from": "Alexandria"}], "energy_above_that_mixture_meV_per_atom": 54}, "notes_on_the_results": {"notes": ["The magnetic order is undecided, since the lowest states are too close to rank with confidence. DFT often gives a metal weak moments that the real one lacks, so this one's may not be real."]}, "run_times": {"relaxation_and_ground_state": ["The learned potential PET-OMat, first guess at the structure, which DFT may not use (8 atoms): 9 s on 4 vCPUs (AMD EPYC).", "r²SCAN single point, 9 runs (8 atoms): from 9 s (196 k-points, light settings) to 57 s (392 k-points, spin-polarised) on 4 vCPUs, summing to 3.5 min.", "r²SCAN single point, 4 runs (16 atoms, spin-polarised): from 12 s (98 k-points, light settings) to 21 s (196 k-points) on 16 vCPUs (AMD EPYC), summing to 65 s.", "r²SCAN relaxation (8 atoms, 196 k-points, 5 steps): 18 s on 4 vCPUs (Intel Xeon).", "r²SCAN relaxation (8 atoms, 507 k-points, 5 steps): 15 s on 16 vCPUs (AMD EPYC).", "r²SCAN single point with band energies (16 atoms, 196 k-points, bands at 90 k-points, spin-polarised): 56 s on 16 vCPUs (Intel Xeon).", "Together these used 52 vCPU-minutes."]}}